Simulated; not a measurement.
{"formula": "K4CdBr6", "space_group": "R-3c", "property": "spin–orbit splittings at the band edges", "method": {"name": "r²SCAN with spin–orbit coupling", "program": "dft", "known_error": "In our tests on 11 semiconductors with no atom heavier than tellurium, r²SCAN's split-off energies were typically 5% under the measured ones (in Carrier and Wei, arXiv:cond-mat/0403409), while its gaps are usually too narrow, and its spin splittings have had only one test against measurement (Sakano et al., arXiv:1205.3005)."}, "notes": ["The bands, and so the gap, were made self-consistent with spin–orbit coupling, with no atom moved.", "The crystal has an inversion, which with time reversal keeps every level twofold, so no band's spins are split.", "Coordinates of k are in the reciprocal axes of the conventional cell.", "The remaining notes are on the crystal's structure and ground state.", "The gap of a halide in r²SCAN+rVV10 is typically 25 to 35% too narrow, by our tests."], "values": {"r²SCAN_gap_without_the_coupling_eV": 3.94, "r²SCAN_gap_with_the_coupling_eV": 3.89, "valence_top_at": "zone-boundary point k = (0, 0.5, 1)", "conduction_bottom_at": "Γ", "valence_spin_splitting_meV": 0, "valence_spin_splitting_coefficient_α_eV_Å": 0, "conduction_spin_splitting_meV": 0, "conduction_spin_splitting_coefficient_α_eV_Å": 0}, "structure": {"cell": {"a": 12.6, "c": 15.493}, "sites": [["K", "6a", 0, 0, 0.25], ["K", "18e", 0.3823, 0, 0.25], ["Cd", "6b", 0, 0, 0], ["Br", "36f", 0.0344, 0.1955, 0.396]], "relaxed_in": "r²SCAN+rVV10", "starting_structure": "a calculated one from the Materials Cloud three-dimensional crystals database, as copied in the data set Massive Atomic Diversity"}, "ground_state": {"method": "r²SCAN+rVV10", "program": "dft", "energy_above_hull_meV_per_atom": 0, "magnetic_order": "none"}, "notes_on_the_results": {"notes": ["Without the coupling, neither edge is a threefold level that lies clear of the other bands, so no split-off energy is given."]}, "run_times": {"this_property": ["r²SCAN single point, 2 runs (22 atoms): 16 s (3×3×3 k-mesh) and 21 s (54 k-points) on 4 vCPUs (AMD EPYC).", "r²SCAN single point with band energies (22 atoms, 3×3×3 k-mesh, bands at 28 k-points): 13 s on 16 vCPUs (AMD EPYC).", "r²SCAN single point with band energies (22 atoms, 3×3×3 k-mesh, bands at 9 k-points): 19 s on 4 vCPUs (AMD EPYC).", "r²SCAN+SOC single point with band energies (22 atoms, 3×3×3 k-mesh, with a search for the band edges over many further k-points): 25 s on 16 vCPUs (AMD EPYC).", "Together these used 14 vCPU-minutes."]}}